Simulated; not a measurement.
{"material": "amorphous SiO₂/largely crystalline HfO₂ with an oxide layer of 75% La and 25% Ga", "family": "dipole layers between amorphous silica and largely crystalline hafnia", "design": {"dopant": "La", "codopant": "Ga", "share": 25}, "added_cations_1e14_per_cm2": {"Ga": 1.81, "La": 5.44}, "method": "Learned potentials made this structure. NEP89 quenched the two films, and PET-MAD relaxed them, and then, with every mass set to 25 u, melted the middle of the stack at 5000 K, held it at 3200 K for 4.5 ps, cooled it to 1400 K in 9 ps and then to 100 K, and relaxed it. r²SCAN at 500 eV (PAW, Γ point, dipole correction) then relaxed it for up to 12 steps, towards 0.12 eV/Å. Atoms tagged 0 stayed where the potentials put them, and those tagged 2 moved as one body. The undoped stacks' and crystalline oxides' values were calculated beforehand in the DFT code, with the same PAW files. A threshold shift is the vacuum step of a blank, which is the same stack with a layer of HfO₂, less this stack's.", "check_against_measurements": "This method missed its check: for six elements, differences between mean shifts were 0.32 V off, where 0.25 was allowed and predicting no change gives 0.44. That supports a large change's direction, and not its size. The other quantities are unchecked. No measured shift was compared for Ga.", "limits": "There is no silicon channel, gate metal or fixed charge, and the layer was put at the interface by hand. The potentials have no explicit long-range electrostatics. PET-MAD's energies favour large dipoles more than r²SCAN's do, so it probably exaggerates differences between layers. The slab's free faces can set its gap. The melt's height is fixed by an assumed volume for each oxide, which the added thickness mostly repeats.", "note": "This is one small glass. Its step scatters from glass to glass by 0.6 to 1.2 V, depending on the layer, so only the mean of many is a prediction. A state's shares are as the DFT code divides it among the atoms, and another division would give other shares.", "zero_of_the_shifts": "The blank only adds HfO₂ to HfO₂, which should shift nothing, yet its vacuum step lies 0.26 ± 0.05 V from that of the stack with no layer, for an unknown cause. So the zero of these shifts is unsure by about that much, and those from the blank were mostly more negative than the measured ones.", "threshold_shift_of_all_cells_V": {"mean": -0.557, "standard_error": 0.062, "cells": 128, "mean_from_the_stack_with_no_layer": -0.292}, "r2SCAN": {"vacuum_step_hafnia_less_silica_eV": -2.237, "slab_gap_eV": 3.342, "highest_filled_state_shares": {"Si": 0.0, "O": 0.82, "Hf": 0.0, "La": 0.17, "Ga": 0.0}, "lowest_empty_state_shares": {"Si": 0.0, "O": 0.4, "Hf": 0.6, "La": 0.0, "Ga": 0.0}, "threshold_shift_V": 0.632, "largest_force_left_eV_per_angstrom": 0.555, "dopants": {"Ga": {"effective_coordination_number": 4.77, "oxygen_bond_angstrom": 1.915, "share_of_its_oxygens_on_Si": 0.3, "share_of_its_oxygens_on_Hf": 0.6}, "La": {"effective_coordination_number": 4.93, "oxygen_bond_angstrom": 2.403, "share_of_its_oxygens_on_Si": 0.64, "share_of_its_oxygens_on_Hf": 0.28}}, "Si_O_Si_bridges": 41, "oxygens_on_one_Si": 14, "O_O_bonds": 0}, "structure_from_the_learned_potentials": {"cell_angstrom": [10.5, 10.5, 30.0], "elements": "Si Si O O Si O O Si O Si Si Si O O O O Si Si O O O O Si O O O O O Si O Si O O O O O Si O Si O Si O O O O O O O O O Si O Si Si Si Si O Si O O O O O Si Si O O O O O O Si O Hf O Hf O O O O O O O O O Hf O Hf Hf O O O O O O Hf Hf O Hf Hf O O O O O O Hf Hf O Hf Hf Hf O O Hf O Hf O O Hf O Hf O O Hf Hf O Hf O O O O O O Hf O O O O Hf O Hf O O O O O O O La La Ga La O O La O Ga O O O La O La", "tags": "01100001000110100010110101011010010101101011100000010111000111101101010122212111112121121221121211112112222111212221222222221211222111221122111111111111111111111111", "positions_angstrom": [[4.136, 7.156, 6.657], [7.197, 0.275, 13.428], [7.635, 2.619, 11.302], [8.192, 3.64, 8.975], [0.783, 10.255, 6.309], [3.46, 0.611, 9.341], [5.888, 6.121, 8.876], [5.001, 4.697, 13.043], [10.328, 5.417, 8.254], [1.398, 2.364, 6.803], [1.23, 7.497, 6.228], [8.367, 8.702, 13.365], [9.339, 8.255, 14.57], [1.045, 3.868, 6.379], [2.43, 3.413, 10.602], [9.166, 0.664, 9.174], [3.33, 0.616, 7.734], [4.938, 7.411, 9.272], [5.944, 5.848, 13.591], [4.761, 0.127, 7.195], [7.259, 1.431, 14.534], [5.718, 3.389, 16.499], [5.347, 4.935, 7.854], [3.069, 0.69, 12.001], [4.253, 4.158, 8.763], [2.712, 8.242, 16.065], [7.31, 9.97, 7.41], [1.553, 6.582, 10.096], [9.215, 6.536, 11.464], [4.71, 5.647, 6.538], [8.608, 3.606, 10.508], [0.608, 2.029, 8.184], [0.932, 1.259, 5.674], [0.987, 0.685, 10.412], [3.703, 7.352, 8.216], [4.286, 4.811, 11.567], [5.804, 9.42, 7.478], [5.071, 2.532, 10.605], [10.404, 5.329, 16.265], [8.168, 1.87, 7.029], [10.461, 1.583, 9.599], [9.794, 10.191, 6.905], [6.184, 0.743, 12.265], [4.082, 1.375, 14.345], [2.484, 6.997, 12.543], [0.265, 6.257, 5.785], [1.03, 7.616, 7.858], [5.348, 8.243, 6.41], [2.071, 10.156, 7.327], [5.714, 8.797, 8.982], [7.937, 3.423, 7.402], [10.071, 2.877, 10.536], [8.584, 0.428, 7.652], [2.494, 0.147, 10.597], [3.959, 3.704, 10.318], [2.614, 7.481, 11.014], [6.418, 3.913, 7.225], [10.377, 4.962, 6.692], [2.784, 7.264, 5.8], [4.218, 7.33, 10.688], [2.307, 9.046, 10.715], [8.533, 5.086, 11.126], [0.046, 6.846, 17.017], [0.256, 6.779, 9.023], [2.665, 1.091, 13.522], [8.209, 7.598, 12.203], [2.973, 2.084, 7.104], [9.553, 7.238, 9.987], [0.846, 8.879, 5.458], [10.446, 6.231, 12.411], [8.918, 4.305, 6.447], [6.137, 2.288, 11.782], [3.502, 0.306, 24.478], [10.122, 7.304, 23.014], [5.988, 2.055, 22.714], [8.285, 5.446, 20.429], [5.986, 5.554, 22.722], [4.625, 7.3, 20.872], [5.973, 0.275, 17.005], [9.755, 3.78, 20.882], [8.853, 4.995, 15.884], [2.207, 0.075, 20.171], [0.737, 9.053, 22.722], [7.087, 3.726, 20.6], [0.734, 5.555, 22.728], [3.312, 5.732, 20.33], [0.853, 5.363, 14.955], [2.209, 2.055, 24.106], [5.956, 0.287, 19.114], [8.75, 3.803, 24.483], [8.711, 2.06, 22.519], [7.36, 0.362, 20.589], [7.084, 2.134, 18.629], [3.464, 2.062, 22.522], [2.216, 7.6, 19.86], [10.122, 3.804, 23.011], [3.288, 1.912, 20.406], [9.6, 5.474, 19.0], [0.548, 0.569, 19.092], [8.437, 2.11, 20.394], [5.987, 9.054, 22.719], [10.028, 9.029, 18.878], [8.865, 0.738, 16.628], [3.462, 9.052, 22.526], [3.5, 3.804, 24.481], [8.708, 5.553, 22.526], [2.208, 5.553, 24.111], [3.477, 9.026, 20.433], [4.575, 1.943, 18.908], [8.588, 9.068, 20.408], [2.208, 9.053, 24.11], [0.408, 7.012, 19.058], [8.751, 0.307, 24.473], [8.749, 7.304, 24.484], [7.457, 9.053, 24.107], [1.55, 5.243, 19.58], [10.125, 0.305, 23.006], [6.309, 3.803, 24.532], [3.459, 5.553, 22.524], [7.459, 2.055, 24.103], [3.499, 7.303, 24.479], [4.875, 0.305, 23.008], [6.312, 0.306, 24.532], [1.059, 3.803, 24.538], [5.72, 3.784, 19.008], [7.457, 5.553, 24.109], [7.353, 7.286, 20.432], [7.142, 1.714, 16.484], [1.062, 0.305, 24.532], [1.059, 7.306, 24.542], [6.309, 7.305, 24.535], [6.969, 5.377, 18.702], [4.665, 0.28, 20.873], [9.751, 2.134, 18.869], [4.871, 3.804, 23.007], [8.711, 9.05, 22.524], [4.288, 3.836, 20.692], [7.286, 9.155, 18.806], [0.737, 2.056, 22.719], [4.872, 7.302, 23.008], [4.682, 9.076, 18.823], [6.036, 7.297, 18.837], [9.89, 7.327, 20.855], [1.616, 2.448, 19.544], [2.772, 2.356, 16.444], [4.526, 5.637, 18.762], [9.86, 0.31, 20.861], [1.658, 2.381, 13.625], [1.951, 10.395, 14.377], [8.571, 8.96, 16.717], [3.431, 10.218, 16.337], [0.332, 3.831, 19.113], [6.718, 5.556, 15.675], [8.657, 10.245, 12.83], [0.426, 4.076, 17.221], [0.657, 2.064, 15.841], [6.924, 9.242, 14.072], [4.076, 2.969, 15.368], [3.826, 4.389, 14.174], [5.853, 3.302, 13.011], [1.231, 0.269, 17.309], [1.318, 7.756, 14.46], [6.643, 7.456, 16.966], [1.644, 4.575, 12.499]]}, "structure_after_r2SCAN": {"cell_angstrom": [10.5, 10.5, 30.0], "elements": "Si Si O O Si O O Si O Si Si Si O O O O Si Si O O O O Si O O O O O Si O Si O O O O O Si O Si O Si O O O O O O O O O Si O Si Si Si Si O Si O O O O O Si Si O O O O O O Si O Hf O Hf O O O O O O O O O Hf O Hf Hf O O O O O O Hf Hf O Hf Hf O O O O O O Hf Hf O Hf Hf Hf O O Hf O Hf O O Hf O Hf O O Hf Hf O Hf O O O O O O Hf O O O O Hf O Hf O O O O O O O La La Ga La O O La O Ga O O O La O La", "tags": "01100001000110100010110101011010010101101011100000010111000111101101010122212111112121121221121211112112222111212221222222221211222111221122111111111111111111111111", "positions_angstrom": [[4.136, 7.156, 6.657], [7.231, 0.334, 13.437], [7.601, 2.678, 11.357], [8.192, 3.64, 8.975], [0.783, 10.255, 6.309], [3.46, 0.611, 9.341], [5.888, 6.121, 8.876], [4.74, 4.683, 12.96], [10.328, 5.417, 8.254], [1.398, 2.364, 6.803], [1.23, 7.497, 6.228], [8.363, 8.751, 13.245], [9.306, 8.264, 14.438], [1.045, 3.868, 6.379], [2.356, 3.222, 10.404], [9.166, 0.664, 9.174], [3.33, 0.616, 7.734], [4.938, 7.411, 9.272], [5.611, 5.885, 13.487], [4.761, 0.127, 7.195], [7.391, 1.426, 14.619], [5.143, 2.984, 16.523], [5.347, 4.935, 7.854], [3.136, 0.508, 11.924], [4.253, 4.158, 8.763], [2.397, 8.061, 15.957], [7.31, 9.97, 7.41], [1.541, 6.474, 10.073], [9.146, 6.591, 11.393], [4.71, 5.647, 6.538], [8.576, 3.618, 10.506], [0.608, 2.029, 8.184], [0.932, 1.259, 5.674], [0.975, 0.65, 10.412], [3.703, 7.352, 8.216], [4.022, 4.706, 11.501], [5.804, 9.42, 7.478], [5.053, 2.508, 10.582], [9.889, 5.085, 15.946], [8.168, 1.87, 7.029], [10.467, 1.575, 9.597], [9.794, 10.191, 6.905], [6.16, 0.802, 12.339], [3.89, 1.242, 14.324], [2.428, 6.89, 12.485], [0.265, 6.257, 5.785], [1.03, 7.616, 7.858], [5.348, 8.243, 6.41], [2.071, 10.156, 7.327], [5.714, 8.797, 8.982], [7.937, 3.423, 7.402], [10.046, 2.871, 10.564], [8.584, 0.428, 7.652], [2.474, 0.055, 10.532], [3.88, 3.596, 10.232], [2.595, 7.412, 10.978], [6.418, 3.913, 7.225], [10.377, 4.962, 6.692], [2.784, 7.264, 5.8], [4.206, 7.295, 10.682], [2.236, 8.952, 10.598], [8.508, 5.114, 11.084], [-0.183, 6.472, 16.804], [0.256, 6.779, 9.023], [2.572, 0.957, 13.366], [8.122, 7.678, 12.069], [2.973, 2.084, 7.104], [9.536, 7.281, 9.934], [0.846, 8.879, 5.458], [10.374, 6.311, 12.341], [8.918, 4.305, 6.447], [6.09, 2.323, 11.79], [2.592, -0.13, 24.176], [9.212, 6.868, 22.713], [5.078, 1.619, 22.413], [7.46, 5.015, 20.112], [5.076, 5.118, 22.42], [3.784, 6.865, 20.578], [5.246, -0.124, 16.774], [8.896, 3.377, 20.596], [8.322, 5.393, 15.558], [1.35, -0.41, 19.541], [-0.174, 8.616, 22.421], [6.242, 3.305, 20.332], [-0.176, 5.119, 22.426], [2.491, 5.265, 20.034], [0.413, 4.879, 14.696], [1.299, 1.619, 23.805], [5.159, -0.2, 18.912], [7.84, 3.367, 24.182], [7.801, 1.624, 22.217], [6.505, -0.101, 20.397], [6.255, 1.642, 18.494], [2.554, 1.625, 22.221], [1.383, 7.092, 19.723], [9.211, 3.368, 22.71], [2.38, 1.448, 20.041], [8.783, 5.104, 18.652], [-0.427, 0.178, 18.529], [7.599, 1.678, 20.136], [5.076, 8.617, 22.418], [9.285, 8.536, 18.581], [8.075, -0.06, 16.97], [2.552, 8.616, 22.224], [2.59, 3.368, 24.179], [7.798, 5.117, 22.225], [1.298, 5.117, 23.81], [2.597, 8.61, 20.125], [3.72, 1.434, 18.602], [7.793, 8.636, 20.104], [1.298, 8.617, 23.808], [-0.344, 6.574, 18.839], [7.84, -0.129, 24.172], [7.839, 6.868, 24.183], [6.547, 8.616, 23.806], [0.732, 4.75, 19.287], [9.215, -0.132, 22.704], [5.399, 3.367, 24.231], [2.549, 5.117, 22.223], [6.549, 1.619, 23.802], [2.589, 6.867, 24.178], [3.964, -0.131, 22.707], [5.401, -0.13, 24.231], [0.149, 3.366, 24.237], [4.892, 3.34, 18.708], [6.547, 5.117, 23.808], [6.521, 6.841, 20.166], [6.621, 1.184, 16.496], [0.152, -0.131, 24.231], [0.149, 6.87, 24.241], [5.399, 6.869, 24.234], [6.158, 4.936, 18.426], [3.761, -0.16, 20.603], [8.843, 1.842, 18.534], [3.961, 3.368, 22.706], [7.801, 8.614, 22.223], [3.408, 3.354, 20.379], [6.485, 8.697, 18.562], [-0.173, 1.62, 22.418], [3.962, 6.866, 22.707], [3.881, 8.634, 18.581], [5.201, 6.872, 18.601], [9.027, 6.882, 20.596], [0.716, 1.995, 19.196], [2.18, 2.308, 16.174], [3.716, 5.186, 18.486], [9.017, -0.085, 20.506], [1.632, 2.302, 13.294], [1.67, 10.363, 14.166], [7.898, 8.262, 16.433], [2.821, 10.112, 16.287], [-0.52, 3.416, 18.742], [6.111, 5.125, 15.556], [8.654, 10.315, 12.758], [-0.473, 3.673, 16.82], [0.251, 1.947, 15.237], [6.943, 9.278, 14.027], [3.65, 2.821, 15.274], [3.645, 4.314, 14.157], [5.695, 3.336, 12.991], [0.473, 0.17, 16.832], [1.094, 7.406, 14.376], [5.849, 7.033, 16.746], [1.447, 4.455, 12.189]]}, "run_times": ["melt and quench of 2 cells with the learned potential PET-MAD, 64 runs (164 atoms): 2,234 to 7,259 s each on 4 vCPUs (AMD EPYC, Intel Xeon).", "r²SCAN relaxation, 128 runs (164 atoms): 120 to 1,363 s each on 16 vCPUs (AMD EPYC, Intel Xeon).", "HSE06 single point, 4 runs (164 atoms): 431 to 812 s each on 16 vCPUs (AMD EPYC, Intel Xeon)."]}